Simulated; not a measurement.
{"formula": "La4Ni3O8", "space_group": "I4/mmm", "property": "barrier to an ion's migration", "of": {"ion": "La", "charge": 3, "mechanism": "vacancy", "path": "the easiest"}, "method": {"name": "r²SCAN+U (U = 2.4 eV on Ni) in a supercell, on paths from nudged elastic bands in the learned potential PET-OMat", "program": "The DFT code, with UPET 0.3.1 and ASE 3.30 for the paths", "known_error": ""}, "notes": ["The barrier is the least energy, above the lowest form of one isolated vacancy, at which the hops that were found join into an endless path. The energy to make the vacancy, its binding to other defects, and zero-point motion are left out.", "The supercell has 60 atoms and repeats every 8.1 Å, with the crystal's lattice held. The vacancy is made by removing La³⁺, against a uniform background charge, so no polaron goes with it. A real vacancy may take a lower charge than that.", "The potential's own figures and the size corrections come from structures that the learned potential PET-OMat relaxed and DFT didn't. The potential was trained on PBE, and has no notion of charge.", "Each energy has its own size correction, for the strain between the defect and its periodic copies, which the potential finds in a cell of 300 atoms. By a sum over point charges, the charge's interaction with its copies makes the barrier too high by about 6.9 eV divided by the static permittivity, which wasn't calculated.", "An element's sites are numbered in the order in which the structure lists them.", "The search follows a limited number of forms and hops, and can miss a lower path.", "Fixed settings of the search for hops, unless a run says otherwise: BFGS relaxes the defect's forms to 0.015 eV/Å or for 150 steps, whichever comes first. Each hop is first relaxed halfway along, in up to 5 of the roomiest ways past the atoms in between. Only hops that may bear on a barrier, and a few more, get a band, by one of those ways. Another way gets one only if its middle lies below that band's top, so a lower way can be missed. A band starts with 5 to 9 images between its ends, and has springs of 1 eV/Å² and the improved tangent. FIRE moves it to 0.3 eV/Å or for 25 steps, and then, with its top image climbing and looser limits for the others, to 0.04 eV/Å or for 80 steps. A band that passes a resting place is split there. A top image that hasn't settled is then moved on its own, by BFGS. A hop is given up if its ends relax to other places, if over 0.12 eV/Å is left on its top image, or if an atom jumps over 2.2 Å between images. In a larger cell BFGS relaxes each form and saddle to 0.01 eV/Å or for 110 steps, with a saddle kept from moving along its unstable mode, or along its band if none is found. It counts as lost there if its fastest atom's distance to one of its 4 nearest neighbours changes by over 0.3 Å. Any band still running 120 minutes into the search is stopped, and so is any relaxation at 180 minutes.", "Fixed settings of the denser bands in PET-OMat: up to 12 hops that still have no saddle, and may decide the easiest path or the barrier that was asked for, get such bands from two starts, and keep the lower. Those have 7 to 35 images between their ends, whatever number the run has set, and springs of 5 eV/Å². FIRE moves them whole for up to 250 steps, and only then do their top images climb, by BFGS. They are given up 220 minutes into the search, and in this potential the search's other two limits on time are 180 minutes longer than usual.", "Fixed settings of DFT's correction of a hop: it takes up to 10 quasi-Newton steps, which start from the potential's force constants and move no atom over 0.2 Å. They end once the next is predicted to change the energy by under 0.02 eV, or 0.06 after the last that is allowed, and that change is added. A saddle whose first forces reach 0.15 eV/Å (rms) is also tested by a step off it, if any step is left.", "The remaining notes are on the crystal's structure and ground state.", "In our tests on oxides, the gap in r²SCAN with a U missed measured ones by 0.5 eV on average, and was about as often too wide as too narrow.", "r²SCAN+U can choose the wrong magnetic order, or give one to a crystal that really has none."], "caution": "The crystal's structure or ground state is in some doubt; see the notes after the results.", "structure": {"cell": {"a": 4.026, "c": 25.648}, "sites": [["La", "4e", 0, 0, 0.2993], ["La", "4e", 0, 0, 0.4339], ["Ni", "2a", 0, 0, 0], ["Ni", "4e", 0, 0, 0.1196], ["O", "4c", 0, 0.5, 0], ["O", "4d", 0, 0.5, 0.25], ["O", "8g", 0, 0.5, 0.1252]], "relaxed_in": "r²SCAN+U (U = 2.4 eV on Ni)", "starting_structure": "a measured one from the Crystallography Open Database"}, "values": {"barrier_eV": 3.32, "path_crosses_the_crystal": "in the ab plane", "hops_calculated_in_DFT": [{"between": "La2 and La2", "length_Å": 4.03, "direction": "along a", "saddle_above_the_lowest_form_eV": 3.32}], "neighbours_of_the_moving_ion": {"at_the_limiting_saddle": "2 O at 2.19 to 2.24 Å and 2 Ni at 2.57 to 2.63 Å", "nearest_other_atom_there": "O at 2.76 Å", "nearest_O_there_had_they_not_moved": "1.62 to 1.87 Å", "nearest_O_when_it_is_on_its_lattice_site": "8 at 2.52 to 2.63 Å"}, "size_correction_in_the_barrier_eV": -0.28, "by_the_learned_potential_alone": {"barrier_eV": 2.8, "energies_along_the_limiting_hop_without_size_correction_eV": [0.0, 0.21, 1.06, 2.61, 3.08, 2.76, 1.22, 0.22, 0.0], "limiting_hop_bows_by_Å": 0.8}}, "ground_state": {"method": "r²SCAN+U", "program": "dft", "energy_above_hull_meV_per_atom": 122, "magnetic_order": "antiferromagnetic"}, "notes_on_the_results": {"notes": ["As the potential relaxes it, without DFT, the vacancy is lowest at La2. It is 2.20 eV higher at La1.", "The supercell's net moment is 0.0 μB with the vacancy at rest, and 0.0 at the saddle. Each was started from one pattern of spins, and other states of the spins or orbitals, which weren't searched, could shift the barrier.", "On the potential's vacancy and saddle, r²SCAN+U found forces of 0.75 eV/Å (rms). Relaxing them in r²SCAN+U moved atoms by up to 0.28 Å. That took 5 steps for the vacancy and 7 steps for the saddle.", "Of 7 candidate hops, the potential has a finished band for 3. The search dropped 2 of the 7 beforehand, for lying over about 5 eV halfway or for sliding to another resting place. With no correction for the cell's size, it has the limiting hop's top at 3.08 eV. The lowest hops that this calculation left to the potential are one from La2 to La2, of 3.39 Å along c, with its top at 1.83 eV; one from La2 to La1, of 3.45 Å along c, at 3.85 eV. Those with no finished band include one from La1 to La1, of 3.81 Å, whose roughly relaxed middle lies at 3.65 eV.", "Joining hops into one network in all three directions takes 4.11 eV, by a calculation that rests partly on structures which only the potential relaxed.", "PET-OMat learned the oxides and fluorides of Ni with a Hubbard U. PET-OMat takes no spins as input, and learned mostly from parallel ones.", "In the supercell the potential has 3.08 eV for the saddle that limits its own easiest path, and on the same structures, with no atom moved, a second potential, MACE-MPA-0, has 3.73 eV.", "The remaining notes are on the crystal's structure and ground state.", "The lowest calculated mixture of competing phases rests on the fitted energy of Ni, with which that metal's compounds are usually off by 0.1 eV for each of its atoms, and seldom by over 0.3. Alloys and other metal-rich compounds of Ni are left out in r²SCAN+U, and one of them might lower the mixture."]}, "run_times": {"this_property": ["The learned potential PET-OMat, relaxations and nudged elastic bands for a vacancy's hops, then single points of the smaller cell in MACE-MPA-0 (59 atoms, at least 3 paths, minima and saddles relaxed again with 299 atoms): 6.2 min on 16 vCPUs (AMD EPYC).", "The learned potential PET-OMat, finite-difference Hessian to precondition DFT's steps, 2 runs (59 atoms): 51 to 54 s each on 4 vCPUs (AMD EPYC).", "r²SCAN+U single point, 15 runs (59 atoms, 9 k-points, spin-polarised, charged cell): 51 s to 1.7 min each on 16 vCPUs (AMD EPYC), summing to 17 min.", "Together these used 6.4 vCPU-hours."]}}